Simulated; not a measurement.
{"formula": "WMo3Se2S6", "space_group": "P-6m2", "property": "band gap under pressure", "method": {"name": "r²SCAN+rVV10, from cells of slightly less and more volume with the shape and atoms relaxed, at 0 K", "program": "dft", "known_error": "In our tests of r²SCAN on nine mostly stiff crystals without moments, the gap's dE/d ln V was on average 1.0 eV from the measured one and its dE/dP 7 meV per GPa, though a soft crystal's error per GPa can be many times that."}, "notes": ["Its molecules, chains or layers are only weakly bound to one another, so the modulus, and any slope per GPa, is rough.", "The slopes leave out spin–orbit coupling, which can change them.", "The remaining notes are on the crystal's structure and ground state.", "With spin–orbit coupling a gap in r²SCAN+rVV10 is usually too narrow, so it needn't be nearer the real one than the gap without."], "caution": "The crystal's structure or ground state is in some doubt; see the notes after the results.", "values": {"gap_slope_with_pressure_meV_per_GPa": null, "gap_slope_with_log_volume_eV": null, "least_direct_gap_slope_with_log_volume_eV": -2.07, "hydrostatic_bulk_modulus_GPa": 40.3}, "structure": {"cell": {"a": 3.205, "c": 25.216}, "sites": [["W", "1a", 0, 0, 0], ["Mo", "1b", 0, 0, 0.5], ["Mo", "2h", "1/3", "2/3", 0.2545], ["Se", "2h", "1/3", "2/3", 0.0674], ["S", "2g", 0, 0, 0.1932], ["S", "2g", 0, 0, 0.3158], ["S", "2h", "1/3", "2/3", 0.4387]], "relaxed_in": "r²SCAN+rVV10", "starting_structure": "a calculated one from the Alexandria database"}, "ground_state": {"method": "r²SCAN+rVV10", "program": "dft", "energy_above_hull_meV_per_atom": 26, "band_gap_eV": 0.8, "band_gap_with_spin_orbit_eV": 0.58, "magnetic_order": "none"}, "notes_on_the_results": {"notes": ["With 2% less and more volume (steps of 0.02 in ln V), and the shape and atoms relaxed, the pressure changes by +0.91 and −0.70 GPa, which is a bulk modulus of 40.3 GPa. Each 1% of volume changes a by 0.11% and c by 0.78%.", "The r²SCAN+rVV10 gap changes by −7 meV when squeezed and by −41 meV when stretched. Those make no single slope, as the top of the valence bands moves to another k-point when squeezed. The squeezed side alone gives a dE/d ln V of 0.36 eV and the stretched side −2.05, and neither counts as a result.", "The least direct gap changes by +42 meV when squeezed and by −41 meV when stretched, so its dE/d ln V is −2.07 eV and its dE/dP is 51.4 meV per GPa.", "The remaining notes are on the crystal's structure and ground state.", "The crystal's relaxation began in space group P3m1 with 12 atoms in the primitive cell, and ended within 0.03 Å of the higher symmetry of space group P-6m2.", "Another structure of this formula, one from the Materials Project in space group P3m1, lies 16 meV per atom below the crystal.", "At its size, the gap in r²SCAN+rVV10 is typically 20 to 40% too narrow, by our tests, and can be under half the real one."]}, "run_times": {"this_property": ["r²SCAN+rVV10 relaxation in a fixed cell, 5 runs (12 atoms, 288 k-points): from 7 s (1 step) to 33 s (4 steps) on 16 vCPUs, summing to 94 s.", "r²SCAN+rVV10 single point with band energies, 3 runs (12 atoms, 200 k-points, bands at 31 k-points): 24 to 25 s each on 4 vCPUs (Intel Xeon), summing to 73 s.", "Together these used 30 vCPU-minutes."]}}